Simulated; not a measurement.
{"formula": "NbP4S10Cl5", "space_group": "P-1", "property": "band gap", "method": {"name": "HSE06, without phonons or spin–orbit coupling, but for the values that name the coupling", "program": "dft", "known_error": ""}, "notes": ["Coordinates of k are in the reciprocal axes of the conventional cell."], "structure": {"cell": {"a": 9.532, "b": 10.846, "c": 11.414, "alpha": 71.39, "beta": 68.24, "gamma": 67.61}, "sites": [["Nb", "2i", 0.0467, 0.1334, 0.336], ["P", "2i", 0.0097, 0.3285, 0.7597], ["P", "2i", 0.3026, 0.0422, 0.8416], ["P", "2i", 0.3073, 0.3572, 0.8432], ["P", "2i", 0.3896, 0.2695, 0.5565], ["S", "2i", 0.0611, 0.1208, 0.8506], ["S", "2i", 0.0652, 0.4358, 0.8531], ["S", "2i", 0.1477, 0.3492, 0.5658], ["S", "2i", 0.2103, 0.5984, 0.2312], ["S", "2i", 0.349, 0.854, 0.9267], ["S", "2i", 0.3563, 0.15, 0.9352], ["S", "2i", 0.3548, 0.4549, 0.9299], ["S", "2i", 0.4402, 0.0619, 0.6476], ["S", "2i", 0.4453, 0.3765, 0.6495], ["S", "2i", 0.5119, 0.2886, 0.379], ["Cl", "2i", 0.0739, 0.7852, 0.8228], ["Cl", "2i", 0.1363, 0.7076, 0.5429], ["Cl", "2i", 0.1416, 0.013, 0.5379], ["Cl", "2i", 0.2173, 0.9408, 0.2561], ["Cl", "2i", 0.2321, 0.2435, 0.2585]], "relaxed_in": "r²SCAN+rVV10", "starting_structure": "a calculated one from the Materials Project"}, "values": {"band_gap_eV": 2.04, "gap_type": "indirect, but nearly direct", "valence_top_at": "Γ", "conduction_bottom_at": "zone-boundary point k = (0, 0.5, 0.5)", "least_direct_gap_eV": 2.06, "least_direct_gap_at": "zone-boundary point k = (0.5, 0, 0.5)", "band_gap_with_spin_orbit_eV": 2.03}, "ground_state": {"method": "r²SCAN+rVV10", "program": "dft", "energy_above_hull_meV_per_atom": 0, "band_gap_eV": 1.4, "magnetic_order": "none"}, "notes_on_the_results": {"notes": ["The gap with spin–orbit coupling is HSE06's, less the 0.01 eV that the coupling takes from the gap in r²SCAN on this structure."]}, "run_times": {"this_property": ["HSE06 single point with band energies (40 atoms, 4 k-points, bands at 8 k-points): 75 s on 32 vCPUs (Intel Xeon).", "r²SCAN single point, 2 runs (40 atoms): 6 s (12 k-points) and 36 s (48 k-points) on 16 vCPUs.", "r²SCAN single point with band energies, 2 runs (40 atoms, 12 k-points): 59 s (bands at 73 k-points) and 2.5 min (bands at 75 k-points) on 16 vCPUs (Intel Xeon).", "r²SCAN+SOC single point with band energies (40 atoms, 12 k-points, with a search for the band edges over many further k-points): 26 s on 16 vCPUs (AMD EPYC).", "Together these used 1.9 vCPU-hours.", "Of these, the runs added for a study of the band edges with spin–orbit coupling (methods run: r²SCAN, r²SCAN+SOC) used 74 vCPU-minutes.", "A calculation may also rest on runs that weren't added for it."]}}